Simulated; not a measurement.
{"series": "Ions by the loss of F from MMe3F, in the gas", "what_changes": "the central atom, M", "about": "These values are gathered from the members' own records, and the series may have further members that aren't given here. A pair of members is compared in the methods that have both. The methods disagree on it if two put it in opposite orders, each by more than any stated margin, and it's otherwise too close to tell if one is within that margin. Signs are counted likewise. A percentage is null where the mean size is within the margin. Agreement between methods doesn't show that they're right.", "quantities": [{"quantity": "the threshold at 0 K of dissociative attachment, with the electron on what is lost, in eV", "methods_and_checks": ["A threshold is the least energy that an electron has to bring for the parts at rest, with no barrier or resonance calculated, and a negative one means that the step gives out energy. Single points in PySCF, in a triple-zeta basis with diffuse functions (quadruple zeta for CCSD(T)), on ωB97X-D3(BJ) structures, with a shared spin–orbit shift and, unless the value is vertical, zero-point energy. A member may never have been made. Each ion has the lowest form that any start reached. Other isomers weren't searched for, and may lie lower. Thresholds of attachment aren't checked against measurements."], "members": [{"member": "e⁻ + SiMe3F → SiMe3 + F⁻", "ωB97M-V": 3.59, "PBE0-D3(BJ)": 3.39, "r²SCAN-D4": 3.43, "B2GP-PLYP-D3(BJ)": 3.46, "CCSD(T)": 3.55}, {"member": "e⁻ + GeMe3F → GeMe3 + F⁻", "ωB97M-V": 2.43, "PBE0-D3(BJ)": 2.38, "r²SCAN-D4": 2.41, "B2GP-PLYP-D3(BJ)": 2.41, "CCSD(T)": 2.49}, {"member": "e⁻ + SnMe3F → SnMe3 + F⁻", "ωB97M-V": 2.0, "PBE0-D3(BJ)": 1.96, "r²SCAN-D4": 2.0, "B2GP-PLYP-D3(BJ)": 1.95, "CCSD(T)": 2.05}], "agreement": {"margin": 0.05, "all methods": {"on_each_member's_sign": {"agree": 3, "disagree": 0}, "on_each_pair's_order": {"agree": 3, "disagree": 0}}, "PBE0-D3(BJ) against ωB97M-V": {"on_each_member's_sign": {"agree": 3, "disagree": 0}, "on_each_pair's_order": {"agree": 3, "disagree": 0}, "mean_difference": -0.0967, "mean_absolute_difference_as_percent_of_the_mean_size": 3.6, "mean_absolute_difference_in_changes_between_members_as_percent_of_their_mean_size": 10.1}, "r²SCAN-D4 against ωB97M-V": {"on_each_member's_sign": {"agree": 3, "disagree": 0}, "on_each_pair's_order": {"agree": 3, "disagree": 0}, "mean_difference": -0.06, "mean_absolute_difference_as_percent_of_the_mean_size": 2.2, "mean_absolute_difference_in_changes_between_members_as_percent_of_their_mean_size": 10.1}, "B2GP-PLYP-D3(BJ) against ωB97M-V": {"on_each_member's_sign": {"agree": 3, "disagree": 0}, "on_each_pair's_order": {"agree": 3, "disagree": 0}, "mean_difference": -0.0667, "mean_absolute_difference_as_percent_of_the_mean_size": 2.5, "mean_absolute_difference_in_changes_between_members_as_percent_of_their_mean_size": 6.9}, "CCSD(T) against ωB97M-V": {"on_each_member's_sign": {"agree": 3, "disagree": 0}, "on_each_pair's_order": {"agree": 3, "disagree": 0}, "mean_difference": 0.0233, "mean_absolute_difference_as_percent_of_the_mean_size": 1.9, "mean_absolute_difference_in_changes_between_members_as_percent_of_their_mean_size": 6.3}}}, {"quantity": "the threshold at 0 K of dissociative ionisation, in eV", "methods_and_checks": ["A threshold is the least energy that an electron has to bring for the parts at rest, with no barrier or resonance calculated, and a negative one means that the step gives out energy. Single points in PySCF, in a triple-zeta basis with diffuse functions (quadruple zeta for CCSD(T)), on ωB97X-D3(BJ) structures, with a shared spin–orbit shift and, unless the value is vertical, zero-point energy. A member may never have been made. Each ion has the lowest form that any start reached. Other isomers weren't searched for, and may lie lower. The check that follows covers only the members that are marked as within it. On 16 measured thresholds of dissociative ionisation (of halomethanes, three hydrides and three carbonyls), ωB97M-V is off by a mean of 0.25 eV (2.1%), which passes the limit of 3% that was set beforehand, as do its trends."], "members": [{"member": "e⁻ + SiMe3F → SiMe3⁺ + F + 2 e⁻", "ωB97M-V": 12.98, "PBE0-D3(BJ)": 12.84, "r²SCAN-D4": 13.01, "B2GP-PLYP-D3(BJ)": 12.98, "CCSD(T)": 13.15}, {"member": "e⁻ + GeMe3F → GeMe3⁺ + F + 2 e⁻", "ωB97M-V": 12.0, "PBE0-D3(BJ)": 11.87, "r²SCAN-D4": 12.06, "B2GP-PLYP-D3(BJ)": 12.01, "CCSD(T)": 12.16}, {"member": "e⁻ + SnMe3F → SnMe3⁺ + F + 2 e⁻", "ωB97M-V": 11.64, "PBE0-D3(BJ)": 11.48, "r²SCAN-D4": 11.68, "B2GP-PLYP-D3(BJ)": 11.59, "CCSD(T)": 11.75}], "agreement": {"margin": 0.05, "all methods": {"on_each_member's_sign": {"agree": 3, "disagree": 0}, "on_each_pair's_order": {"agree": 3, "disagree": 0}}, "PBE0-D3(BJ) against ωB97M-V": {"on_each_member's_sign": {"agree": 3, "disagree": 0}, "on_each_pair's_order": {"agree": 3, "disagree": 0}, "mean_difference": -0.143, "mean_absolute_difference_as_percent_of_the_mean_size": 1.2, "mean_absolute_difference_in_changes_between_members_as_percent_of_their_mean_size": 2.2}, "r²SCAN-D4 against ωB97M-V": {"on_each_member's_sign": {"agree": 3, "disagree": 0}, "on_each_pair's_order": {"agree": 3, "disagree": 0}, "mean_difference": 0.0433, "mean_absolute_difference_as_percent_of_the_mean_size": 0.4, "mean_absolute_difference_in_changes_between_members_as_percent_of_their_mean_size": 2.2}, "B2GP-PLYP-D3(BJ) against ωB97M-V": {"on_each_member's_sign": {"agree": 3, "disagree": 0}, "on_each_pair's_order": {"agree": 3, "disagree": 0}, "mean_difference": -0.0133, "mean_absolute_difference_as_percent_of_the_mean_size": 0.2, "mean_absolute_difference_in_changes_between_members_as_percent_of_their_mean_size": 4.5}, "CCSD(T) against ωB97M-V": {"on_each_member's_sign": {"agree": 3, "disagree": 0}, "on_each_pair's_order": {"agree": 3, "disagree": 0}, "mean_difference": 0.147, "mean_absolute_difference_as_percent_of_the_mean_size": 1.2, "mean_absolute_difference_in_changes_between_members_as_percent_of_their_mean_size": 4.5}}}, {"quantity": "the threshold at 0 K of dissociative attachment, with the electron on what remains, in eV", "methods_and_checks": ["A threshold is the least energy that an electron has to bring for the parts at rest, with no barrier or resonance calculated, and a negative one means that the step gives out energy. Single points in PySCF, in a triple-zeta basis with diffuse functions (quadruple zeta for CCSD(T)), on ωB97X-D3(BJ) structures, with a shared spin–orbit shift and, unless the value is vertical, zero-point energy. A member may never have been made. Each ion has the lowest form that any start reached. Other isomers weren't searched for, and may lie lower. Thresholds of attachment aren't checked against measurements."], "members": [{"member": "e⁻ + SiMe3F → SiMe3⁻ + F", "ωB97M-V": 6.01, "PBE0-D3(BJ)": 5.89, "r²SCAN-D4": 6.03, "B2GP-PLYP-D3(BJ)": 6.04, "CCSD(T)": 5.98}, {"member": "e⁻ + GeMe3F → GeMe3⁻ + F", "ωB97M-V": 4.54, "PBE0-D3(BJ)": 4.5, "r²SCAN-D4": 4.56, "B2GP-PLYP-D3(BJ)": 4.6, "CCSD(T)": 4.57}, {"member": "e⁻ + SnMe3F → SnMe3⁻ + F", "ωB97M-V": 3.78, "PBE0-D3(BJ)": 3.71, "r²SCAN-D4": 3.77, "B2GP-PLYP-D3(BJ)": 3.74, "CCSD(T)": 3.76}], "agreement": {"margin": 0.05, "all methods": {"on_each_member's_sign": {"agree": 3, "disagree": 0}, "on_each_pair's_order": {"agree": 3, "disagree": 0}}, "PBE0-D3(BJ) against ωB97M-V": {"on_each_member's_sign": {"agree": 3, "disagree": 0}, "on_each_pair's_order": {"agree": 3, "disagree": 0}, "mean_difference": -0.0767, "mean_absolute_difference_as_percent_of_the_mean_size": 1.6, "mean_absolute_difference_in_changes_between_members_as_percent_of_their_mean_size": 3.6}, "r²SCAN-D4 against ωB97M-V": {"on_each_member's_sign": {"agree": 3, "disagree": 0}, "on_each_pair's_order": {"agree": 3, "disagree": 0}, "mean_difference": 0.01, "mean_absolute_difference_as_percent_of_the_mean_size": 0.3, "mean_absolute_difference_in_changes_between_members_as_percent_of_their_mean_size": 1.3}, "B2GP-PLYP-D3(BJ) against ωB97M-V": {"on_each_member's_sign": {"agree": 3, "disagree": 0}, "on_each_pair's_order": {"agree": 3, "disagree": 0}, "mean_difference": 0.0167, "mean_absolute_difference_as_percent_of_the_mean_size": 0.9, "mean_absolute_difference_in_changes_between_members_as_percent_of_their_mean_size": 4.5}, "CCSD(T) against ωB97M-V": {"on_each_member's_sign": {"agree": 3, "disagree": 0}, "on_each_pair's_order": {"agree": 3, "disagree": 0}, "mean_difference": -0.00667, "mean_absolute_difference_as_percent_of_the_mean_size": 0.6, "mean_absolute_difference_in_changes_between_members_as_percent_of_their_mean_size": 2.7}}}]}